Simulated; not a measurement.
{"formula": "Zr2Fe3Sn", "space_group": "P6_3/mmc", "property": "Bader charges", "method": {"name": "r²SCAN, with Bader's analysis of the density", "program": "our DFT code", "known_error": "In our tests on over 100 crystals, our DFT code's and VASP's mean charges of an element differed by 0.01 e in the median, and by about 0.3 e at most, in perchlorates, where our DFT code's match a calculation with all the electrons."}, "notes": ["A Bader charge is not an oxidation state: in a salt it's usually smaller, and in an alloy it also counts how the atoms share the space.", "Our own script averages the atoms' charges, and gives any maximum of the density on a bond between two like atoms of a non-metal or metalloid to those atoms.", "Electrons between the atoms, as in an electride, count as an atom's unless the density has a maximum there.", "The values leave out spin–orbit coupling.", "The remaining notes are on the crystal's structure and ground state.", "r²SCAN puts the magnetic metals Cr, Fe and Co too low in energy beside many of their compounds, so one that has been made can seem unstable, most of all where that element is among its competing phases.", "r²SCAN can give a metal moments that are too large, or that the real one lacks, and can choose the wrong order."], "values": {"mean_charges_e": {"Zr": 1.3, "Fe": -0.55, "Sn": -0.93}, "mean_basin_volumes_Å3": {"Zr": 15.3, "Fe": 15.5, "Sn": 21.7}}, "structure": {"cell": {"a": 5.156, "c": 8.599}, "sites": [["Zr", "4f", "1/3", "2/3", 0.0674], ["Fe", "6h", 0.8233, 0.6466, 0.25], ["Sn", "2a", 0, 0, 0]], "relaxed_in": "r²SCAN", "starting_structure": "a guess, made by putting other elements into another crystal's structure, and relaxing or resizing it with learned potentials"}, "ground_state": {"method": "r²SCAN", "program": "our DFT code", "energy_above_hull_meV_per_atom": 75, "magnetic_order": "ferrimagnetic"}, "run_times": {"this_property": ["Our DFT code, r²SCAN single point with Bader charges (12 atoms, 600 k-points, spin-polarised): 44 s on 16 vCPUs (Intel Xeon)."]}}